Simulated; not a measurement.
{"formula": "Ba2CaWO6", "space_group": "Fm-3m", "property": "effective masses", "method": {"name": "r²SCAN without spin–orbit coupling or phonons, as the bare bands' conductivity masses, averaged over each edge's carriers at 300 K", "program": "The DFT code and BoltzTraP2 26.3.1", "known_error": "In our tests against HSE06 with spin–orbit coupling, r²SCAN's mean masses were 8% off for the electrons of 12 semiconductors and 13% off for the holes of nine, which were mostly too light."}, "notes": ["The distance to the next band is the least at one k-point, among the states within 0.1 eV of the edge.", "The remaining notes are on the crystal's structure and ground state.", "In a wide-gap oxide of Ti, V, Nb, Ta, Mo or W, the gap in r²SCAN is typically 0 to 15% below the measured edge of absorption, by our tests."], "structure": {"cell": {"a": 8.405}, "sites": [["Ba", "8c", 0.25, 0.25, 0.25], ["Ca", "4a", 0, 0, 0], ["W", "4b", 0.5, 0.5, 0.5], ["O", "24e", 0.2711, 0, 0]], "relaxed_in": "r²SCAN", "starting_structure": "a calculated one from the Materials Project"}, "values": {"electron_mass_mₑ": 0.88, "electron_density_of_states_mass_mₑ": 2.2, "effective_density_of_conduction_states_at_300_K_per_cm3": 8.5e+19, "conduction_bottom_at": "X", "distance_to_the_next_conduction_band_eV": 0.89, "hole_mass_mₑ": 2.5, "hole_density_of_states_mass_mₑ": 8.0, "effective_density_of_valence_states_at_300_K_per_cm3": 5.7e+20, "valence_top_at": "Γ", "distance_to_the_next_valence_band_eV": 0.0}, "ground_state": {"method": "r²SCAN", "program": "dft", "energy_above_hull_meV_per_atom": 0, "magnetic_order": "none"}, "notes_on_the_results": {"notes": ["Three bands meet at the valence top."]}, "run_times": {"this_property": ["r²SCAN single point with band energies, 2 runs (10 atoms, 4×4×4 k-mesh): 4 s (bands at 20 k-points) and 10 s (bands at 112 k-points) on 4 vCPUs (AMD EPYC).", "r²SCAN single point with band energies, 3 runs (10 atoms, 4×4×4 k-mesh): from 8 s (bands at 186 k-points) to 11 s (bands at 320 k-points) on 16 vCPUs (AMD EPYC), summing to 27 s.", "BoltzTraP2, band interpolation and Boltzmann transport (10 atoms, 9 bands, 290 irreducible k-points): 7 s on 4 vCPUs (AMD EPYC).", "Together these used 8.6 vCPU-minutes."]}}